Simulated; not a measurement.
{"formula": "La2O2Te", "space_group": "I4/mmm", "property": "relaxed structure and ground state", "method": {"name": "PBE", "program": "dft", "in_general": "The crystal is relaxed with density functional theory in a plane-wave PAW code, using PBE, a GGA functional, with spin. DFT starts from a learned potential's guess (PET-MAD or PET-OMat) where that lies near the starting structure, and from the starting structure too where the guess goes far. A few collinear magnetic orders are tried wherever a moment survives, and the relaxation keeps the starting symmetry unless such an order lowers it. All this is at 0 K, for perfectly ordered crystals, without zero-point energy, spin–orbit coupling, a Hubbard U or long-range dispersion forces.", "caveats": ["Spin–orbit coupling, which is left out, may narrow this gap. In our tests on 257 tellurides, pooled over methods from PBE and r²SCAN to hybrids and G₀W₀, it took 0.2 eV off the gap in the median, and up to 0.6."]}, "structure": {"cell": {"a": 4.138, "c": 13.208}, "sites": [["La", "4e", 0, 0, 0.3408], ["O", "4d", 0, 0.5, 0.25], ["Te", "2a", 0, 0, 0]], "relaxed_in": "PBE", "starting_structure": "a measured one from the Crystallography Open Database", "before_relaxation": {"space_group": "I4/mmm", "cell": {"a": 4.123, "c": 13.096}, "sites": [["La", "4e", 0, 0, 0.3417], ["O", "4d", 0, 0.5, 0.25], ["Te", "2a", 0, 0, 0]]}}, "values": {"volume_Å3_per_atom": 22.61, "density_g_per_cm3": 6.42, "formation_energy_eV_per_atom": -2.998, "band_gap_eV": 2.03, "least_direct_gap_eV": 2.16, "magnetic_order": "none"}, "measured": ["Measured at an unlisted temperature: a = 4.123 Å and c = 13.096 Å (Weber and Schleid, Zeitschrift für anorganische und allgemeine Chemie 625, 1833, 1999; COD 1522145). The relaxed volume is 1.6% larger. In the measured cell, the relaxed fractional coordinates put every atom within 0.02 Å of its measured place."], "notes_on_the_results": {"notes": ["Relaxed La₂O₂Te: space group I4/mmm, 5 atoms in the primitive cell, 22.61 Å³ per atom, 6.42 g/cm³", "Neighbours: La has 4 O at 2.39 Å and 4 Te at 3.60 Å [LaO₄Te₄ square antiprism]. O has 4 La at 2.39 Å. Te has 8 La at 3.60 Å. The shortest La–La distance is 3.78 Å.", "Formation energy: −2.998 eV per atom, from double hcp La (space group P6_3/mmc), O₂ molecules and trigonal Te (space group P3_121).", "Magnetism: no moments survive from a start with parallel spins.", "Band gap (PBE): 2.03 eV, indirect, from a point near k = (0.3, 0, 0) to the zone-boundary point k = (0, 0, 1). The least direct gap is 2.16 eV, at Γ. Spin–orbit coupling, which is left out, may narrow this gap. In our tests on 257 tellurides, pooled over methods from PBE and r²SCAN to hybrids and G₀W₀, it took 0.2 eV off the gap in the median, and up to 0.6. Here k is in the reciprocal axes of the conventional cell."]}, "run_times": {"this_calculation": ["PBE single point, 2 runs (5 atoms): 7 s (400 k-points) and 12 s (100 k-points, spin-polarised) on 4 vCPUs.", "PBE relaxation (5 atoms, 100 k-points, 7 steps): 20 s on 4 vCPUs (Intel Xeon).", "PBE single point with band energies, 3 runs (5 atoms, 100 k-points): from 3 s (bands at 10 k-points) to 7 s (bands at 61 k-points) on 4 vCPUs (AMD EPYC), summing to 14 s.", "Together these used 3.5 vCPU-minutes."]}}